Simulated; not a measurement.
{"reaction": "Ta(iPr)F4 → TaF4 + iPr", "what": "Loss of iPr from tetrafluoro(isopropyl)tantalum as a radical, in the gas", "ligands": {"iPr": "isopropyl"}, "about": "Each species is calculated as one uncharged molecule in vacuum, in its lowest form found, whatever its form in a real solid, liquid or vapour. Molecules are chosen to fill series, and some have never been made.", "series": ["Loss of X from TaF4X as a radical, in the gas"], "method": {"program": "The DFT code, in Gaussian basis sets, with all electrons and scalar relativity (X2C).", "structures": "Shapes, conformers and spins were searched with the learned potential OrbMol-v2. The lowest few of each spin were then relaxed in PBE0-D3(BJ), which also gave the harmonic vibrations. That used x2c-TZVPPall on C and H, and the energies' basis on other atoms.", "energies": "Single points on those structures, each with a search for lower electronic states, in x2c-TZVPPall (quadruple zeta from K on) with added diffuse functions, and with no counterpoise correction. Open shells are unrestricted, and so is a singlet where that lowers it. Each species has the spin that is lowest in ωB97M-V, which is the main method. ωB97M(2) is a double hybrid. Its second-order term can fail badly for a partly filled d shell, above all in the first row.", "CCSD(T)": "On restricted Hartree–Fock orbitals, in x2c-TZVPPall, plus MP2's change on going to x2c-QZVPPall with added diffuse functions. Hf to Hg instead have cc-pwCVTZ-PP and cc-pwCVQZ-PP, with core potentials. The valence is correlated, with any shells just under it, and the rest is frozen. It isn't extrapolated to a complete basis.", "thermal_terms": "An ideal gas at 1 bar, of rigid rotors with PBE0-D3(BJ)'s unscaled harmonic vibrations. The entropy of modes under about 100 cm⁻¹ is damped by Grimme's formula. Only one conformer counts, so entropies and free energies of floppy molecules are rough. All the methods share these terms, and the spin–orbit shift.", "charges_and_bond_orders": "Intrinsic charges and spin populations come from the DFT code's own form of intrinsic atomic orbitals, and bond orders are Wiberg–Mayer indices in similar orbitals.", "spin_orbit_coupling": "Its shift is that of self-consistent two-component PBE0, in a triple-zeta basis with spin–orbit core potentials on heavy atoms. A light degenerate radical has its first-order lowering instead, and a free F, Cl or Br atom has its hydride's shift plus that lowering (an atom's from the DFT code's built-in PBE atom)."}, "check_against_measurements": "On 30 measured transition metals' bond enthalpies (nearly all to F, Cl or methyl, and none of them to Zr or Hf), ωB97M-V is off by a mean of 18 kJ/mol (4.8%), and passes the marks that were set beforehand. Its changes between like molecules are 23% off, and 47 of the 49 clear ones have the right sign. The other methods' mean errors are PBE0-D3(BJ) 3.7%, r²SCAN-D4 6.2%, ωB97M(2) 5.3%, CCSD(T) 3.8% on 25. CCSD(T)'s leaves out 1 case with a free Cu atom or opposed spins, withheld by a rule made after this check showed that such values can be far off.", "check_of_the_search": "Of 139 random reactions that were searched again, with 2.5 times the effort and other random starts, 0 of 263 species and 2 of 32 saddles came out over 4 kJ/mol lower. The largest fall in a barrier was 41 kJ/mol (13%). The reaction enthalpies moved by a mean of 0.1 kJ/mol (0.04%). That leaves out 1 whose repeat hadn't ended.", "products_less_reactants": {"enthalpy_at_298_K_kJ_per_mol": {"ωB97M-V": 257.5, "PBE0-D3(BJ)": 249.4, "r²SCAN-D4": 244.1, "ωB97M(2)": 269.2, "CCSD(T)": 267.2}, "agreement": "The 5 values agree on its sign. They span 25 kJ/mol, or 10% of ωB97M-V's.", "its_parts_kJ_per_mol": {"ωB97M-V electronic energy": 269.5, "spin–orbit shift": -0.5, "PBE0-D3(BJ) zero-point energy": -14.2, "heating to 298 K": 2.7}, "PBE0-D3(BJ)_entropy_at_298_K_J_per_mol_K": 179, "ωB97M-V_Gibbs_energy_at_1_bar_kJ_per_mol": {"298 K": 204, "500 K": 167, "700 K": 130}, "D3(BJ)_dispersion's_part_of_PBE0's_value_kJ_per_mol": 13.7}, "the_broken_bond_in_PBE0-D3(BJ)": {"ligand": "iPr", "distances_Å": {"Ta–C": 2.131}, "bond_order": 0.9, "relaxed_force_constant_N_per_m": 218, "ligand's_intrinsic_charge_e": -0.19, "ligand's_Bader_charge_e": -0.3, "electronic_energy_to_part_the_unrelaxed_fragments_kJ_per_mol": 332, "their_relaxation_afterwards_kJ_per_mol": {"the rest": -40, "the ligand": -31}}, "ceilings_on_the_rate": {"method": "A rough ceiling, as no path was searched: the equilibrium constant, times the rate at which the two products would rejoin if every collision of hard spheres 5 Å across did so, and at most kT/h. A barrier to rejoining, a change of spin or the need to line up makes the real rate lower, perhaps by powers of ten. It's the forward rate alone, in the high-pressure limit, so a small molecule at a reactor's pressure can be far slower, and a surface far faster. The rates aren't checked against measurements, and an error of 10 kJ/mol changes one 8-fold at 300 °C. The methods share their entropies, whose error can be tenfold too, and isn't in the spread.", "200 °C": {"log10_of_the_rate_per_s": {"ωB97M-V": -9.2, "PBE0-D3(BJ)": -8.3, "r²SCAN-D4": -7.7, "ωB97M(2)": -10.5, "CCSD(T)": -10.3}, "spread_across_methods_in_powers_of_ten": 2.8, "in_ωB97M-V": {"set_by": "the products' parting", "ΔH_kJ_per_mol": 256, "log10_of_the_prefactor_of_exp(−ΔH/RT)_per_s": 19.1}}, "300 °C": {"log10_of_the_rate_per_s": {"ωB97M-V": -4.2, "PBE0-D3(BJ)": -3.5, "r²SCAN-D4": -3.0, "ωB97M(2)": -5.3, "CCSD(T)": -5.1}, "spread_across_methods_in_powers_of_ten": 2.3, "in_ωB97M-V": {"set_by": "the products' parting", "ΔH_kJ_per_mol": 255, "log10_of_the_prefactor_of_exp(−ΔH/RT)_per_s": 19.0}}, "400 °C": {"log10_of_the_rate_per_s": {"ωB97M-V": -0.8, "PBE0-D3(BJ)": -0.1, "r²SCAN-D4": 0.3, "ωB97M(2)": -1.7, "CCSD(T)": -1.5}, "spread_across_methods_in_powers_of_ten": 1.9, "in_ωB97M-V": {"set_by": "the products' parting", "ΔH_kJ_per_mol": 254, "log10_of_the_prefactor_of_exp(−ΔH/RT)_per_s": 18.9}}}, "species": [{"species": "Ta(iPr)F4", "name": "tetrafluoro(isopropyl)tantalum", "formula": "C3H7F4Ta", "spin": "singlet", "starts_relaxed": {"by the learned potential": 24, "by DFT, until clearly higher": 2}, "in_PBE0-D3(BJ)": {"bonds_to_the_centre": [{"ligand": "iPr", "count": 1, "distances_Å": {"Ta–C": 2.131}, "bond_order": 0.9, "relaxed_force_constant_N_per_m": 218, "ligand's_intrinsic_charge_e": -0.19}, {"ligand": "F", "count": 2, "distances_Å": {"Ta–F": 1.879}, "bond_order": 0.79, "relaxed_force_constant_N_per_m": 430, "ligand's_intrinsic_charge_e": -0.49}, {"ligand": "F", "count": 2, "distances_Å": {"Ta–F": 1.857}, "bond_order": 0.84, "relaxed_force_constant_N_per_m": 455, "ligand's_intrinsic_charge_e": -0.46}], "angles_degrees": {"C–Ta–F": [89, 114, 115], "F–Ta–F": [89, 91, 92, 132, 177]}, "centre's_charge_e": {"intrinsic": 2.07, "Bader": 2.99}, "dipole_moment_D": 2.32, "highest_filled_level_eV": -8.33, "orbital_gap_eV": 6.26, "zero_point_energy_kJ_per_mol": 266.9, "entropy_at_298_K_J_per_mol_K": 448, "strongest_harmonic_infrared_bands_[cm⁻¹,km/mol]": [[646, 260], [690, 163], [713, 65], [3033, 46], [3101, 26]], "atoms_Å": "Ta 0.000 0.000 0.000; C 2.345 -1.773 0.281; C 2.062 -0.407 -0.348; C 2.497 -0.333 -1.805; H 1.811 -2.572 -0.239; H 3.413 -2.000 0.211; H 2.074 -1.814 1.339; H 2.582 0.365 0.232; H 2.275 0.636 -2.256; H 3.578 -0.489 -1.879; H 2.004 -1.099 -2.404; F 0.471 0.728 1.667; F -0.927 -1.352 0.874; F -0.415 -0.812 -1.642; F -0.545 1.655 -0.626"}}, {"species": "TaF4", "name": "tantalum tetrafluoride", "formula": "F4Ta", "spin": "doublet", "⟨S²⟩_in_ωB97M-V": 0.751, "starts_relaxed": {"by the learned potential": 16, "by DFT, until clearly higher": 5}, "in_PBE0-D3(BJ)": {"bonds_to_the_centre": [{"ligand": "F", "count": 4, "distances_Å": {"Ta–F": 1.857}, "bond_order": 0.85, "relaxed_force_constant_N_per_m": 473, "ligand's_intrinsic_charge_e": -0.47}], "angles_degrees": {"F–Ta–F": [97, 140]}, "centre's_charge_e": {"intrinsic": 1.87, "Bader": 2.7}, "centre's_intrinsic_spin_population": 0.96, "dipole_moment_D": 0.0, "highest_filled_level_eV": -6.6, "orbital_gap_eV": 3.92, "zero_point_energy_kJ_per_mol": 21.7, "entropy_at_298_K_J_per_mol_K": 340, "strongest_harmonic_infrared_bands_[cm⁻¹,km/mol]": [[161, 44], [672, 56], [682, 401]], "atoms_Å": "Ta 0.000 0.000 0.000; F 0.083 1.720 -0.693; F -1.391 0.309 1.191; F 1.829 -0.321 0.011; F -0.521 -1.708 -0.510"}}, {"species": "iPr", "name": "isopropyl radical", "formula": "C3H7", "smiles": "C[CH]C", "spin": "doublet", "⟨S²⟩_in_ωB97M-V": 0.754}], "run_times": ["search over shapes, conformers and spins, with the learned potential OrbMol-v2, 3 runs (5 to 15 atoms): 12 to 56 s each on 4 vCPUs (AMD EPYC, Intel Xeon).", "PBE0-D3(BJ) relaxations and vibrations, in the DFT code (15 atoms): 313 s on 8 vCPUs (AMD EPYC).", "single points in four functionals, with PBE0's charges and bond orders, in the DFT code (15 atoms): 169 s on 8 vCPUs (AMD EPYC).", "PBE0-D3(BJ) relaxations and vibrations, in the DFT code, 2 runs (5 to 10 atoms): 15 to 732 s each on 4 vCPUs (AMD EPYC).", "single points in four functionals, with PBE0's charges and bond orders, in the DFT code, 2 runs (5 to 10 atoms): 28 to 60 s each on 4 vCPUs (AMD EPYC).", "PBE0 single points without and with spin–orbit coupling, in the DFT code (15 atoms): 17 s on 8 vCPUs (AMD EPYC).", "CCSD(T) in a triple-zeta basis, and MP2 in a quadruple-zeta one, in the DFT code (15 atoms): 584 s on 16 vCPUs (AMD EPYC).", "PBE0 single points without and with spin–orbit coupling, in the DFT code, 2 runs (5 to 10 atoms): 13 to 18 s each on 4 vCPUs (AMD EPYC).", "CCSD(T) in a triple-zeta basis, and MP2 in a quadruple-zeta one, in the DFT code, 2 runs (5 to 10 atoms): 24 to 168 s each on 8 vCPUs (AMD EPYC).", "PBE0-D3(BJ) single points of the two unrelaxed fragments, in the DFT code (5 atoms): 18 s on 4 vCPUs (AMD EPYC)."]}